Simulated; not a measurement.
{"formula": "UWB4", "space_group": "Cmmm", "property": "phonon spectrum", "method": {"name": "harmonic phonons by finite displacements in r²SCAN", "program": "The DFT code for the forces and phonopy 4.13 for the interpolation, with our own scripts for the force constants and sums", "known_error": "In our tests on crystals that r²SCAN makes magnetic metals, the highest optical frequency at Γ, without any longitudinal shift, was typically 4% from the measured one and at worst 19% (12 crystals), but it gave a stable ferromagnet (hcp Co) a large imaginary mode in two programs."}, "notes": ["The force constants are from frozen waves at 9 distinct wavevectors, on a superlattice that is at least 11 Å across.", "The electrons are smeared by 0.15 eV, which weakens any anomaly that comes from the Fermi surface.", "The sums over the modes are given whether or not the crystal survives to each temperature, and leave out anharmonicity, thermal expansion, the electrons' part and the spins' part.", "The k-points can move a metal's low modes far: in our tests a denser mesh raised one by half in one metal, and made a large imaginary one real in another.", "An instability that the Fermi surface causes between the calculated wavevectors could be missed, as could a weak one to a uniform strain.", "The Debye temperature is that of a Debye spectrum with the same mean frequency, and can lie far from the usual one, which rests on the sound waves.", "The dispersion's lines are in the reciprocal axes of the conventional cell, and run from Γ up to the wave that doubles the primitive cell. A point with * is interpolated, which is least sure for the lowest branches, and can make a real mode imaginary.", "Wavevectors q are in the reciprocal axes of the conventional cell. After ≡ comes the shortest equivalent one.", "The vibrations are calculated without spin–orbit coupling, which can shift them with such heavy atoms.", "The remaining notes are on the crystal's structure and ground state.", "A partly filled 5f shell has several states in r²SCAN, and a calculation can end in one that is up to 0.1 eV per atom above the lowest, with another gap and another ranking of the magnetic orders. In our tests, r²SCAN's volumes for metals with moments on uranium ran from 4% too small to 7% too large.", "DFT can miss strong correlation in the 5f bands of uranium, so the real states at the Fermi level may be quite different.", "r²SCAN can give a metal moments that are too large, or that the real one lacks, and can choose the wrong order."], "caution": "The crystal's structure or ground state is in some doubt; see the notes after the results.", "values": {"has_imaginary_modes": false, "highest_frequency_cm-1": 897, "optical_frequencies_at_gamma_cm-1": [122, 135, 138, 153, 154, 155, 164, 169, 203, 373, 389, 449, 459, 481, 508, 524, 527, 535, 540, 548, 553, 559, 559, 574, 608, 610, 723, 750, 781, 789, 829, 859, 859], "frequencies_at_zone_boundary_cm-1": {"q = (1/2, 1/2, 0)": [101, 105, 106, 108, 129, 129, 143, 144, 151, 161, 175, 194, 403, 426, 461, 466, 469, 489, 514, 522, 524, 530, 537, 556, 562, 580, 580, 592, 643, 656, 768, 772, 793, 821, 856, 880], "q = (0, 0, 1/2)": [112, 117, 130, 138, 141, 146, 149, 153, 158, 172, 190, 196, 367, 371, 455, 476, 495, 512, 529, 540, 543, 546, 555, 560, 566, 589, 597, 605, 606, 714, 737, 778, 791, 816, 854, 883], "q = (1, 0, 0) ≡ (0, 1, 0)": [112, 113, 119, 124, 129, 133, 136, 137, 147, 151, 167, 198, 421, 430, 450, 467, 481, 493, 505, 516, 528, 535, 543, 556, 559, 582, 621, 624, 624, 627, 701, 775, 815, 820, 836, 897], "q = (1/2, 1/2, 1/2)": [119, 122, 126, 127, 140, 143, 144, 153, 154, 175, 181, 197, 393, 423, 451, 481, 487, 498, 511, 537, 541, 550, 558, 567, 579, 584, 588, 604, 638, 657, 754, 779, 786, 818, 866, 869], "q = (1, 0, 1/2)": [123, 128, 130, 131, 135, 142, 144, 145, 148, 174, 184, 192, 411, 432, 451, 467, 496, 505, 522, 540, 542, 543, 557, 572, 585, 599, 611, 611, 621, 623, 713, 782, 807, 834, 838, 880]}, "dispersion_cm-1": {"(ζ, 0, 0)": {"ζ = 0": [0, 0, 0, 122, 135, 138, 153, 154, 155, 164, 169, 203, 373, 389, 449, 459, 481, 508, 524, 527, 535, 540, 548, 553, 559, 559, 574, 608, 610, 723, 750, 781, 789, 829, 859, 859], "ζ = 1/2*": [87, 88, 118, 118, 128, 129, 143, 145, 152, 156, 176, 195, 398, 435, 458, 459, 480, 495, 501, 518, 526, 530, 548, 557, 562, 573, 580, 585, 657, 660, 743, 788, 797, 818, 852, 885], "ζ = 1": [112, 113, 119, 124, 129, 133, 136, 137, 147, 151, 167, 198, 421, 430, 450, 467, 481, 493, 505, 516, 528, 535, 543, 556, 559, 582, 621, 624, 624, 627, 701, 775, 815, 820, 836, 897]}, "(0, ζ, 0)": {"ζ = 0": [0, 0, 0, 122, 135, 138, 153, 154, 155, 164, 169, 203, 373, 389, 449, 459, 481, 508, 524, 527, 535, 540, 548, 553, 559, 559, 574, 608, 610, 723, 750, 781, 789, 829, 859, 859], "ζ = 1/2*": [68, 74, 98, 126, 131, 132, 143, 153, 155, 156, 168, 200, 390, 416, 461, 467, 474, 488, 512, 518, 527, 535, 540, 554, 559, 578, 594, 615, 621, 683, 725, 779, 802, 824, 849, 881], "ζ = 1": [112, 113, 119, 124, 129, 133, 136, 137, 147, 151, 167, 198, 421, 430, 450, 467, 481, 493, 505, 516, 528, 535, 543, 556, 559, 582, 621, 624, 624, 627, 701, 775, 815, 820, 836, 897]}, "(0, 0, ζ)": {"ζ = 0": [0, 0, 0, 122, 135, 138, 153, 154, 155, 164, 169, 203, 373, 389, 449, 459, 481, 508, 524, 527, 535, 540, 548, 553, 559, 559, 574, 608, 610, 723, 750, 781, 789, 829, 859, 859], "ζ = 1/4": [85, 88, 116, 129, 139, 140, 149, 153, 154, 169, 174, 196, 369, 380, 455, 461, 488, 514, 530, 533, 536, 548, 548, 558, 560, 575, 589, 606, 609, 718, 744, 783, 788, 822, 855, 871], "ζ = 1/2": [112, 117, 130, 138, 141, 146, 149, 153, 158, 172, 190, 196, 367, 371, 455, 476, 495, 512, 529, 540, 543, 546, 555, 560, 566, 589, 597, 605, 606, 714, 737, 778, 791, 816, 854, 883]}}, "density_of_states": {"bin_width_cm-1": 50, "percent_of_modes": [0, 2, 20, 12, 0, 0, 0, 3, 3, 10, 13, 13, 5, 2, 2, 6, 4, 5]}, "mean_frequency_cm-1": 449, "mean_frequency_by_element_cm-1": {"U": 131, "W": 163, "B": 600}, "debye_temperature_of_the_mean_frequency_K": 862, "widest_gap_cm-1": 164, "branch_groups": [{"branches": 12, "range_cm-1": [0, 203], "kinetic_energy_percent": {"U": 50, "W": 49}}, {"branches": 24, "range_cm-1": [367, 897], "kinetic_energy_percent": {"B": 99}}], "zero_point_energy_meV_per_atom": 83.5, "vibrational_free_energy_meV_per_atom": {"50 K": 83, "100 K": 82, "200 K": 75, "298 K": 61, "600 K": -12, "1000 K": -162}, "vibrational_entropy_J_per_K_mol_atoms": {"50 K": 0.9, "100 K": 4.0, "200 K": 10.2, "298 K": 16.0, "600 K": 29.9, "1000 K": 41.7}, "isochoric_heat_capacity_J_per_K_mol_atoms": {"50 K": 2.6, "100 K": 6.4, "200 K": 12.3, "298 K": 16.7, "600 K": 22.2, "1000 K": 23.9}, "isochoric_specific_heat_at_298_K_J_per_g_K": 0.216, "mean_on_site_force_constant_N_per_m": {"U": 261, "W": 323, "B": 242}, "rms_displacement_along_one_axis_at_298_K_Å": {"U": 0.046, "W": 0.045, "B": 0.06}, "rms_displacement_along_one_axis_at_0_K_Å": {"U": 0.024, "W": 0.025, "B": 0.053}, "rms_displacement_by_axis_at_298_K_Å": {"U": {"a": 0.047, "b": 0.046, "c": 0.045}, "W": {"a": 0.043, "b": 0.048, "c": 0.042}, "B": {"a": 0.058, "b": 0.059, "c": 0.064}}}, "structure": {"cell": {"a": 7.361, "b": 9.427, "c": 3.66}, "sites": [["U", "4i", 0, 0.2001, 0], ["W", "4g", 0.3216, 0, 0], ["B", "4h", 0.1208, 0, 0.5], ["B", "4j", 0, 0.4065, 0.5], ["B", "8q", 0.2249, 0.3415, 0.5]], "relaxed_in": "r²SCAN", "starting_structure": "a calculated one from the Materials Project"}, "ground_state": {"method": "r²SCAN", "program": "dft", "energy_above_hull_meV_per_atom": 0, "magnetic_order": "antiferromagnetic"}, "notes_on_the_results": {"notes": ["The zone's boundary is listed only where a wave doubles the cell. The softest mode there has 51% of its kinetic energy on U and 46% on W.", "The forces are those of its calculated antiferromagnetic order at 0 K.", "The remaining notes are on the crystal's structure and ground state.", "The ground state's moments on uranium are the spins alone, without the orbital moments that spin–orbit coupling brings. The real moments on uranium, and their order, may be quite different, and in many such metals they vanish."]}, "run_times": {"this_property": ["r²SCAN single point, 74 runs (spin-polarised): from 88 s (24 atoms, 480 k-points) to 63 min (48 atoms, 240 k-points) on 16 vCPUs, summing to 35 h.", "phonopy, phonon spectrum and thermal properties from given force constants (12 atoms): 2 s on 4 vCPUs (AMD EPYC).", "phonopy, phonon density of states from given force constants (12 atoms): 2 s on 4 vCPUs (AMD EPYC).", "phonopy, phonon dispersion from given force constants (12 atoms): 2 s on 4 vCPUs (AMD EPYC).", "Together these used 561 vCPU-hours."]}}